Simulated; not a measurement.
{"formula": "BaSrTi2O6", "space_group": "I4mm", "property": "large polarons", "method": {"name": "r²SCAN, by Fröhlich's model and Feynman's solution of it, from the band masses, the Born charges and the vibrations at Γ", "program": "dft", "known_error": "In our tests on six simple semiconductors and halides, the electrons' coupling lay within 20% of the value that follows from measurements in five (listed by Devreese, arXiv:cond-mat/0004497) and was half of it in CuCl (whose measured phonon we took from memory), and holes, edges of d or f bands and compounds of Pb, Bi or Po weren't tested."}, "notes": ["Masses are in electron masses, at the polar phonons' energy from each band edge, and α is the Fröhlich coupling. The model leaves out short-range forces, which can trap a carrier whatever its α.", "The remaining notes are on the crystal's structure and ground state.", "The gap in r²SCAN is typically 20 to 30% too narrow, by our tests."], "caution": "Some of these results are doubtful; see the notes after them.", "structure": {"cell": {"a": 5.574, "c": 8.021}, "sites": [["Ba", "2a", 0, 0, 0], ["Sr", "2a", 0, 0, 0.4944], ["Ti", "4b", 0, 0.5, 0.2428], ["O", "4b", 0, 0.5, 0.0125], ["O", "8c", 0.2489, 0.2489, 0.2593]], "relaxed_in": "r²SCAN", "starting_structure": "an ordered model of a disordered alloy, made by putting other elements into a structure from the Materials Project or the Crystallography Open Database and relaxing it with the learned potential PET-OMat"}, "values": {"electron_frohlich_coupling": null, "electron_polaron_binding_meV": null, "electron_polaron_mass_m_e": null, "hole_frohlich_coupling": null, "hole_polaron_binding_meV": null, "hole_polaron_mass_m_e": null, "mean_longitudinal_polar_phonon_meV": null}, "ground_state": {"method": "r²SCAN", "program": "dft", "energy_above_hull_meV_per_atom": 10, "magnetic_order": "none"}, "notes_on_the_results": {"notes": ["A vibration at Γ is imaginary, at 93i cm⁻¹, so the crystal would distort. That vibration's kinetic energy is 59% O and 38% Ti.", "ε∞ is 5.50. What follows is for the undistorted crystal, and leaves out any vibration that stays imaginary with the long wave's own field. By the others, 1/ε∞ − 1/ε₀, as a mean over directions, is 0.193. The longitudinal polar modes that screen most lie between 33 and 92 meV. Of all this, only ε∞ counts as a value.", "Electrons, at Γ: the conductivity mass is 0.69, and α uses ⟨√m⟩² = 0.84. Summed over the polar modes, α is 2.94, and with a mean phonon of 61 meV the length √(ħ/2mω) is 8.6 Å. The polaron is bound by 186 meV, and its mass is 1.6. With the band's anisotropy, the coupling is taken to add to the polaron's mass as α = 3.65 would in a round band. By direction and band, the masses run from about 0.46 to 4.7 or more, so one mass stands for them only roughly. None of these numbers for the electrons counts as a value, since the crystal would distort.", "Holes, at Γ: the conductivity mass is 1.4, and α uses ⟨√m⟩² = 1.7. Summed over the polar modes, α is 4.21, and with a mean phonon of 60 meV the length √(ħ/2mω) is 6.1 Å. The polaron is bound by 268 meV, and its mass is 7.1. With the band's anisotropy, the coupling is taken to add to the polaron's mass as α = 5.49 would in a round band. By direction and band, the masses run from about 0.85 to 11 or more, so one mass stands for them only roughly. None of these numbers for the holes counts as a value, since the crystal would distort."]}, "run_times": {"this_property": ["r²SCAN DFPT Γ-point phonons, permittivity and Born charges with their ground state (10 atoms, 5×5×5 k-mesh, 5×5×5 k-mesh for the density and further k-points of its own for the field's response): 17 s on 16 vCPUs (AMD EPYC).", "r²SCAN single point with band energies, 2 runs (10 atoms, 75 k-points): 6 s (bands at 7 k-points) and 9 s (bands at 49 k-points) on 4 vCPUs (AMD EPYC).", "Together these used 5.5 vCPU-minutes."]}}